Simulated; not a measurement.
{"formula": "SnS", "space_group": "Pnma", "property": "point defect", "of": {"defect": "Nd on Sn's site"}, "method": {"name": "r²SCAN+rVV10 supercell at one k-point, searched from several starting structures in PBEsol, corrected for its size, and set against HSE06's band edges, with the 4f electrons of Nd held in the core, as many as Nd³⁺ has", "program": "VASP 6.6.1, with our DFT code for the band edges and the permittivity, and pydefect 0.10.1 for the correction", "known_error": "This sort of defect wasn't checked systematically, but donors' levels deeper than 0.1 eV were 0.4 eV from measured ones on average, and anion vacancies' 0.6 eV; any level at which the 4f shell of Nd gains or loses an electron is missing, and so is any charge that needs one; formation energies were 0.5 eV off for Schottky and Frenkel pairs, nearly all in halides, and a like calculation of neutral oxygen vacancies was 0.8 eV off."}, "notes": ["Charges from +1 to −1 were calculated, in a supercell of 48 atoms whose images lie 9.7 Å apart. There, at one mean-value k-point, away from Γ, VASP relaxed eight defect structures with PBEsol, and then, with r²SCAN+rVV10, the best at each charge that the defect held. A relaxation stops, often at its first step in the second functional, once it is predicted to gain under 4 meV more in the first or 8 meV in the second, and that gain is counted. One that runs out of steps may have up to 50 meV left. The size correction (after Kumagai and Oba) uses a static permittivity of 23 to 33 by axis.", "The 4f electrons of Nd are held in the core, so any band edge, level or trapping that they would bring is left out.", "A DX centre isn't ruled out, since the search has missed that deep state of charge −1 in other such donors. Only the nearest neighbours are listed, so longer bonds may be left out."], "caution": "The crystal's structure or ground state is in some doubt; see the notes after the results.", "structure": {"cell": {"a": 11.176, "b": 3.956, "c": 4.444}, "sites": [["Sn", "4c", 0.1186, 0.25, 0.1289], ["S", "4c", 0.3501, 0.25, 0.0154]], "relaxed_in": "r²SCAN+rVV10", "starting_structure": "a measured one from the Crystallography Open Database"}, "values": {"host_band_gap_eV": 1.18, "stable_charges": [1, 0], "further_charges_may_be_stable": true, "transition_levels": [{"charges": "+1/0", "above_valence_band_eV": 1.17, "below_conduction_band_eV": 0.0, "kind": "shallow donor"}], "formation_energy_with_fermi_level_at_valence_band_top_eV": {"+1": 0.25, "0": 1.42}, "formation_energy_with_fermi_level_in_mid_gap_eV": 0.84, "growth_for_these_energies": {"favours_the_defect": "most", "chemical_potentials_from_elements_at_0_K_eV": {"Nd": -4.48, "Sn": 0.0}, "in_equilibrium_with": ["elemental Sn", "solid Nd₂S₃ from the Materials Project"]}}, "ground_state": {"method": "r²SCAN+rVV10", "program": "our DFT code", "energy_above_hull_meV_per_atom": 0, "magnetic_order": "none"}, "notes_on_the_results": {"notes": ["Aligned by the mean electrostatic potential, HSE06's valence-band top lies 0.15 eV below r²SCAN+rVV10's, and its conduction-band bottom 0.05 eV above r²SCAN+rVV10's, whose gap is 0.98 eV with the supercell's settings. These values leave out spin–orbit coupling, which narrows the ground state's gap by 0.02 eV. Unless it is said below, a deep level stays put while those edges move, so its depth changes by that edge's shift.", "The level (+1/0) is shallow: no deeper state of its electron was found by a search that began in PBEsol, and a hydrogen-like model with a calculated band mass of 0.25 free-electron masses binds it by under 0.01 eV.", "At a charge of +1, it has 6 S at 2.85 to 3.11 Å and 2 Sn at 3.40 to 3.45 Å, where Sn had 3 S at 2.64 Å and 2 Sn at 3.50 Å, and lies 0.4 Å off the site.", "The remaining notes are on the crystal's structure and ground state.", "At its size, the gap in r²SCAN+rVV10 is typically 20 to 40% too narrow, by our tests, and can be under half the real one."]}, "run_times": {"this_property": ["Our DFT code, r²SCAN single point, 2 runs (8 atoms): 4 s (50 k-points) and 9 s (210 k-points) on 4 vCPUs (Intel Xeon 6975P-C).", "Our DFT code, r²SCAN single point with band energies, 5 runs (8 atoms): from 5 s (50 k-points, bands at 6 k-points) to 11 s (50 k-points, bands at 35 k-points) on 4 vCPUs, summing to 38 s.", "Our DFT code, HSE06 single point with band energies (8 atoms, 72 k-points, bands at 8 k-points): 2.0 min on 16 vCPUs (AMD EPYC).", "Our DFT code, r²SCAN DFPT Γ-point phonons, permittivity and Born charges with their ground state (8 atoms, 120 k-points, 360-point k-mesh for the density and further k-points of its own for the field's response): 6.5 min on 4 vCPUs (Intel Xeon Platinum 8488C).", "pydefect, finite-size charge corrections, 7 runs: 2 to 3 s each on 4 vCPUs (AMD EPYC), summing to 18 s.", "Its runs, timed or not, include those on the perfect crystal, and any on an element, but not those behind its hull of competing phases."]}}